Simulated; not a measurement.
{"property": "how strain changes a point defect's energies", "host": "fcc Al", "formula": "Al", "defect": "Zn on a site of Al", "symbol": "Zn_Al", "method": "Plane-wave PAW DFT, in a supercell of 108 sites with 8×8×8 k-points, Methfessel–Paxton smearing of 0.2 eV and the defect's own symmetry, at 0 K and without vibrations, dispersion or spin–orbit coupling. It started on that site and was rattled and relaxed, and no other site was searched. PBEsol relaxed the atoms to 0.005 eV/Å without strain, and to 0.01 at each strain of the series. r²SCAN and RPBE each moved the atoms again, without strain. Each method has its own lattice and elastic constants, and its cutoff's middle is 390 eV in PBEsol, 450 eV in r²SCAN and 390 eV in RPBE. Each relaxed cell was searched for lower electronic states of that symmetry. A strained one starts from the unstrained structure and magnetic order, so another form may come lower under strain. Dipoles come from the stress less the perfect supercell's, averaged over the defect's own symmetry.", "known_error": "On about 4×4×4 k-points the main method (PBEsol, or RPBE in Fe, Co and Ni) missed 63 measured volumes of solutes and vacancies in elemental metals by just over 25% of their mean size on average, with every clear sign right, which narrowly fails a mark that was set beforehand. It was worst in iron and for both vacancies that were checked, whose contractions came out about twice the measured ones. No compound was checked. The series' departures from straight lines depend on the k-mesh, and are unsure.", "definitions": "Strain and stress are positive in tension. The conventional cell's a lies along x and its b in the plane of x and y, and tensors are listed as xx, yy, zz, yz, xz and xy. The elastic dipole is minus the formation energy's slope in the strain, with the atoms' chemical potentials fixed. The relaxation volume is that energy's slope in the pressure, where 1 Å³ is 6.24 meV/GPa. It's the crystal's change of volume at a fixed number of sites. An atom's listed neighbours are only its nearest, and may leave out bonds that are over about a tenth longer. Under biaxial strain the crystal is a film on the named plane with a free face, and under uniaxial stress a bar along the named direction with free sides, both by linear elasticity.", "notes": [], "host_crystal": {"space_group": "Fm-3m", "a_b_c_Å": {"PBEsol": [4.015, 4.015, 4.015], "r²SCAN": [3.994, 3.994, 3.994], "RPBE": [4.065, 4.065, 4.065]}, "volume_per_atom_Å3": {"PBEsol": 16.18, "r²SCAN": 15.93, "RPBE": 16.8}, "bulk_modulus_GPa": {"PBEsol": 82, "r²SCAN": 92, "RPBE": 76}, "elastic_constants_in_PBEsol_GPa": {"C11": 118, "C12": 64, "C44": 36}}, "structure_in_PBEsol": {"point_group_within_0.04_Å": "m-3m", "in_words": "One Zn has 12 Al at 2.83 Å, and lies on a site of Al, which in the perfect crystal has 12 neighbours at a mean 2.84 Å.", "nearest_atoms_Å": ["Zn 0.00 0.00 0.00", "Al 2.00 2.00 0.00", "Al 2.00 0.00 2.00", "Al 2.00 0.00 -2.00", "Al -2.00 2.00 0.00", "Al -2.00 -2.00 0.00", "Al 0.00 -2.00 -2.00", "Al -2.00 0.00 2.00", "Al 0.00 2.00 2.00", "Al 0.00 -2.00 2.00", "Al 2.00 -2.00 0.00", "Al -2.00 0.00 -2.00", "Al 0.00 2.00 -2.00"]}, "Bader_charges_and_volumes_in_PBEsol": "Zn -0.58 e and 17.5 Å³", "elastic_dipole_eV": {"PBEsol": [-0.9, -0.9, -0.9, 0.0, 0.0, 0.0], "r²SCAN": [-0.7, -0.7, -0.7, 0.0, 0.0, 0.0], "RPBE": [-0.4, -0.4, -0.4, 0.0, 0.0, 0.0]}, "relaxation_volume_Å3": {"PBEsol": -1.8, "r²SCAN": -1.2, "RPBE": -0.8}, "slopes_of_the_formation_energy": {"meV_per_%_of_biaxial_strain": {"(1 1 1)": {"PBEsol": 10, "r²SCAN": 8, "RPBE": 4}}, "meV_per_%_of_strain_under_uniaxial_stress": {"[1 0 0]": {"PBEsol": 3, "r²SCAN": 2, "RPBE": 1}}}, "agreement_of_the_methods": "Each of the defect's volumes and slopes has 3 methods. Of the 2 that aren't close to zero, they agree on every sign, and their range is a median 59% of the largest size.", "series_in_PBEsol": {"hydrostatic_pressure": {"volume_change_%": [-1.5, 0.0, 1.5], "pressure_GPa": [1.28, 0.0, -1.19], "defect": {"change_in_formation_energy_meV": [-14, 0, 13], "mean_distance_from_Zn_to_its_12_nearest_Al_Å": [2.814, 2.828, 2.842]}}, "biaxial_strain_on_(1 1 1)": {"strain_%": [-2.0, -1.0, 0.0, 1.0, 2.0], "stress_GPa": [-3.16, -1.48, 0.0, 1.28, 2.36], "volume_change_per_unit_strain": 1.12, "defect": {"change_in_formation_energy_meV": [-23, -11, 0, 10, 16], "mean_distance_from_Zn_to_its_12_nearest_Al_Å": [2.807, 2.818, 2.828, 2.839, 2.849]}}, "uniaxial_stress_along_[1 0 0]": {"strain_%": [-1.0, 0.0, 1.0], "stress_GPa": [-0.74, 0.0, 0.73], "volume_change_per_unit_strain": 0.3, "defect": {"change_in_formation_energy_meV": [-2, 0, 4], "mean_distance_from_Zn_to_its_12_nearest_Al_Å": [2.825, 2.828, 2.831]}}}, "run_times": ["PBEsol relaxation, in the DFT code (108 atoms): 11 s on 16 vCPUs (AMD EPYC).", "PBEsol relaxation and search for lower states of the perfect supercell, in the DFT code (108 atoms): 41 s on 16 vCPUs (AMD EPYC).", "PBEsol relaxation and search for lower states, in the DFT code (108 atoms): 169 s on 16 vCPUs (Intel Xeon).", "PBEsol relaxations and searches for lower states under strain of the perfect supercell, in the DFT code, 3 runs (108 atoms): 75 to 304 s each on 16 vCPUs (AMD EPYC).", "PBEsol relaxations and searches for lower states under strain, in the DFT code, 3 runs (108 atoms): 286 to 1,729 s each on 16 vCPUs (AMD EPYC, AMD EPYC 9755, Intel Xeon).", "r²SCAN relaxation and search for lower states of the perfect supercell, in the DFT code (108 atoms): 57 s on 16 vCPUs (AMD EPYC).", "r²SCAN relaxation and search for lower states, in the DFT code (108 atoms): 111 s on 16 vCPUs (AMD EPYC).", "RPBE relaxation and search for lower states of the perfect supercell, in the DFT code (108 atoms): 39 s on 16 vCPUs (AMD EPYC).", "RPBE relaxation and search for lower states, in the DFT code (108 atoms): 189 s on 16 vCPUs (AMD EPYC 9755)."]}